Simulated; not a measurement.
{"formula": "C2H13NO12Se2U", "space_group": "P-1", "property": "electric field gradients and quadrupole couplings", "method": {"name": "r²SCAN+rVV10", "program": "dft", "known_error": "In our tests on 74 crystals, 83 quadrupole couplings of various elements lay typically 10% from the measured ones, and within 25% four times in five, though small ones can be far off."}, "notes": ["The gradients are for atoms at rest. Vzz is the tensor's principal value of largest size. A coupling is the size of eQVzz/h, for the isotope's tabulated quadrupole moment Q (Stone, IAEA, INDC(NDS)-0833, 2021). A site's number counts its element's sites in the structure's order. The gradients are calculated with harder PAW data than usual, which can change the gradients at elements other than U by about a tenth.", "Spin–orbit coupling is left out, which can move the gradients at and beside U. In our tests it moved some heavy elements' by next to nothing, and Bi's in Bi₂Se₃ by over half.", "Our tests had no ²H, and no ¹⁴N in a molecule. Where water or a CH₃, NH₃ or NH₄ group turns, a measured coupling is an average, and can be far smaller.", "The remaining notes are on the crystal's structure and ground state.", "Where empty 5f levels set the gap, that in r²SCAN+rVV10 can be far narrower than a hybrid functional's, and we haven't tested it against measurement.", "With spin–orbit coupling a gap in r²SCAN+rVV10 is usually too narrow, so it needn't be nearer the real one than the gap without."], "caution": "Some of these results are doubtful; see the notes after them.", "structure": {"cell": {"a": 7.077, "b": 7.424, "c": 12.287, "alpha": 82.22, "beta": 87.3, "gamma": 80.38}, "sites": [["N", "2i", 0.2088, 0.3755, 0.3887], ["H", "2i", 0.0978, 0.3327, 0.9438], ["H", "2i", 0.0857, 0.3187, 0.4033], ["H", "2i", 0.1564, 0.4556, 0.2221], ["H", "2i", 0.1786, 0.5041, 0.4145], ["H", "2i", 0.1932, 0.5142, 0.9633], ["H", "2i", 0.3125, 0.2439, 0.2534], ["H", "2i", 0.3348, 0.3111, 0.9581], ["H", "2i", 0.3136, 0.2997, 0.4396], ["H", "2i", 0.4094, 0.6278, 0.2679], ["H", "2i", 0.4984, 0.4806, 0.1688], ["H", "2i", 0.4337, 0.5814, 0.6937], ["H", "2i", 0.5116, 0.0397, 0.7914], ["H", "2i", 0.4583, 0.0889, 0.6664], ["U", "2i", 0.0686, 1.0259, 0.7462], ["C", "2i", 0.2763, 0.385, 0.2717], ["C", "2i", 0.4473, 0.484, 0.2536], ["O", "2i", 0.0406, 0.2698, 0.7212], ["O", "2i", 0.1913, -0.0259, 0.3614], ["O", "2i", 0.0942, 0.7822, 0.7736], ["O", "2i", 0.1495, 0.6775, 0.5133], ["O", "2i", 0.141, 0.6762, 0.0272], ["O", "2i", 0.2369, 0.9321, 0.1399], ["O", "2i", 0.1698, 0.0215, 0.9268], ["O", "2i", 0.213, 0.3938, 0.9288], ["O", "2i", 0.1977, 1.0047, 0.5707], ["O", "2i", 0.4179, 0.0298, 0.7382], ["O", "2i", 0.4905, 0.7978, 0.4693], ["O", "2i", 0.4842, 0.7868, -0.0146], ["Se", "2i", 0.2589, 0.8539, 0.482], ["Se", "2i", 0.2607, 0.8508, 0.0208]], "relaxed_in": "r²SCAN+rVV10", "starting_structure": "a measured one from the Crystallography Open Database"}, "values": {"sites": {"N": {"Vzz_1e21_V_per_m2": 1.79, "asymmetry": 0.09, "isotope": "14N", "quadrupole_coupling_size_MHz": 0.886, "highest_NQR_line_MHz": 0.684}, "H1": {"Vzz_1e21_V_per_m2": 2.76, "asymmetry": 0.14, "isotope": "2H", "quadrupole_coupling_size_MHz": 0.191, "highest_NQR_line_MHz": 0.15}, "H2": {"Vzz_1e21_V_per_m2": 2.82, "asymmetry": 0.02, "isotope": "2H", "quadrupole_coupling_size_MHz": 0.195, "highest_NQR_line_MHz": 0.147}, "H3": {"Vzz_1e21_V_per_m2": 2.62, "asymmetry": 0.07, "isotope": "2H", "quadrupole_coupling_size_MHz": 0.181, "highest_NQR_line_MHz": 0.139}, "H4": {"Vzz_1e21_V_per_m2": 2.66, "asymmetry": 0.05, "isotope": "2H", "quadrupole_coupling_size_MHz": 0.184, "highest_NQR_line_MHz": 0.14}, "H5": {"Vzz_1e21_V_per_m2": 1.85, "asymmetry": 0.26, "isotope": "2H", "quadrupole_coupling_size_MHz": 0.128, "highest_NQR_line_MHz": 0.104}, "H6": {"Vzz_1e21_V_per_m2": 2.62, "asymmetry": 0.07, "isotope": "2H", "quadrupole_coupling_size_MHz": 0.181, "highest_NQR_line_MHz": 0.139}, "H7": {"Vzz_1e21_V_per_m2": 2.03, "asymmetry": 0.15, "isotope": "2H", "quadrupole_coupling_size_MHz": 0.14, "highest_NQR_line_MHz": 0.11}, "H8": {"Vzz_1e21_V_per_m2": 2.61, "asymmetry": 0.04, "isotope": "2H", "quadrupole_coupling_size_MHz": 0.18, "highest_NQR_line_MHz": 0.137}, "H9": {"Vzz_1e21_V_per_m2": 2.68, "asymmetry": 0.03, "isotope": "2H", "quadrupole_coupling_size_MHz": 0.185, "highest_NQR_line_MHz": 0.141}, "H10": {"Vzz_1e21_V_per_m2": 2.76, "asymmetry": 0.03, "isotope": "2H", "quadrupole_coupling_size_MHz": 0.191, "highest_NQR_line_MHz": 0.144}, "H11": {"Vzz_1e21_V_per_m2": 2.67, "asymmetry": 0.04, "isotope": "2H", "quadrupole_coupling_size_MHz": 0.185, "highest_NQR_line_MHz": 0.14}, "H12": {"Vzz_1e21_V_per_m2": 3.79, "asymmetry": 0.11, "isotope": "2H", "quadrupole_coupling_size_MHz": 0.262, "highest_NQR_line_MHz": 0.204}, "H13": {"Vzz_1e21_V_per_m2": 3.22, "asymmetry": 0.15, "isotope": "2H", "quadrupole_coupling_size_MHz": 0.222, "highest_NQR_line_MHz": 0.175}, "U": {"Vzz_1e21_V_per_m2": 99.6, "asymmetry": 0.34, "Vzz_axis": "towards a neighbouring O"}, "C1": {"Vzz_1e21_V_per_m2": 4.23, "asymmetry": 0.24}, "C2": {"Vzz_1e21_V_per_m2": 0.74, "asymmetry": 0.23}, "O1": {"Vzz_1e21_V_per_m2": 0.4, "asymmetry": 0.55, "isotope": "17O", "quadrupole_coupling_size_MHz": 0.247, "highest_NQR_line_MHz": 0.07}, "O2": {"Vzz_1e21_V_per_m2": 15.9, "asymmetry": 0.1, "isotope": "17O", "quadrupole_coupling_size_MHz": 9.87, "highest_NQR_line_MHz": 2.95}, "O3": {"Vzz_1e21_V_per_m2": -0.24, "asymmetry": 0.41, "isotope": "17O", "quadrupole_coupling_size_MHz": 0.15, "highest_NQR_line_MHz": 0.043}, "O4": {"Vzz_1e21_V_per_m2": 17.4, "asymmetry": 0.11, "isotope": "17O", "quadrupole_coupling_size_MHz": 10.8, "highest_NQR_line_MHz": 3.22}, "O5": {"Vzz_1e21_V_per_m2": 17.3, "asymmetry": 0.17, "isotope": "17O", "quadrupole_coupling_size_MHz": 10.7, "highest_NQR_line_MHz": 3.19}, "O6": {"Vzz_1e21_V_per_m2": 17.2, "asymmetry": 0.21, "isotope": "17O", "quadrupole_coupling_size_MHz": 10.7, "highest_NQR_line_MHz": 3.17}, "O7": {"Vzz_1e21_V_per_m2": 16.6, "asymmetry": 0.06, "isotope": "17O", "quadrupole_coupling_size_MHz": 10.3, "highest_NQR_line_MHz": 3.09}, "O8": {"Vzz_1e21_V_per_m2": -13.6, "asymmetry": 0.16, "isotope": "17O", "quadrupole_coupling_size_MHz": 8.44, "highest_NQR_line_MHz": 2.52}, "O9": {"Vzz_1e21_V_per_m2": 16.5, "asymmetry": 0.05, "isotope": "17O", "quadrupole_coupling_size_MHz": 10.2, "highest_NQR_line_MHz": 3.06}, "O10": {"Vzz_1e21_V_per_m2": -14.3, "asymmetry": 0.71, "isotope": "17O", "quadrupole_coupling_size_MHz": 8.85, "highest_NQR_line_MHz": 2.46}, "O11": {"Vzz_1e21_V_per_m2": 17.4, "asymmetry": 0.16, "isotope": "17O", "quadrupole_coupling_size_MHz": 10.8, "highest_NQR_line_MHz": 3.22}, "O12": {"Vzz_1e21_V_per_m2": 18.0, "asymmetry": 0.11, "isotope": "17O", "quadrupole_coupling_size_MHz": 11.1, "highest_NQR_line_MHz": 3.33}, "Se1": {"Vzz_1e21_V_per_m2": -6.23, "asymmetry": 0.65}, "Se2": {"Vzz_1e21_V_per_m2": -2.55, "asymmetry": 0.95}}}, "ground_state": {"method": "r²SCAN+rVV10", "program": "dft", "energy_above_hull_meV_per_atom": 280, "magnetic_order": "none"}, "notes_on_the_results": {"notes": ["Where the asymmetry is near 1, Vzz's sign and axis say little.", "The remaining notes are on the crystal's structure and ground state.", "The crystal's relaxation moved far from the starting structure.", "Its volume ends 7% smaller and its cell's a ends 6% shorter than in the measured structure from which it began. The calculation leaves out thermal and zero-point expansion.", "The ground state's band edges weren't searched for again with spin–orbit coupling, so its gap with that may be too wide."]}, "run_times": {"this_property": ["r²SCAN+rVV10 single point with electric field gradients (62 atoms, 80 k-points, 800 eV cutoff): 4.4 min on 16 vCPUs (AMD EPYC)."]}}